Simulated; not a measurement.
{"what": "The least recoil energy that knocks HCl off a surface, as in sputtering and in the ion step of plasma atomic layer etching", "surface": "α-quartz SiO₂(0001) with 9.7 geminal silanols per nm², then modified (added HCl: 6 in the cell, or 4.2 per nm²)", "kick": "It's given to the group HCl, led by its H, along the outward normal. All its atoms get the same velocity, whereas a real collision usually hits one. Of a recoil of the H alone, only 3% would be the motion of the group as a whole, so its threshold could be quite different.", "series": "Other records change the material, its ending, the modifier, its coverage, the kicked atoms or the angle.", "method": "Born–Oppenheimer molecular dynamics in plane-wave PAW DFT, with r²SCAN in VASP, a cutoff of 400 eV and no dipole correction. It has Γ alone, Gaussian smearing of 0.08 eV, whose free energy it follows, and the PAW files Cl, H, O and Si.", "search": "The kicked atoms are given one common velocity, and the rest start still, at 0 K. Velocity Verlet moves them on VASP's forces, with no thermostat and a time step that keeps each move under about 0.1 Å. As bonds stretch, the electrons are solved again from spin-polarised starts, and a lower state is taken. A trial near the threshold then goes back to about where that state became the lower. The energy that it still gains is added to the outward motion of the kicked atoms and their ligands. A trial ends once the leading atom has turned back, or has come clear, with whatever it carries, by 2.5 Å more than the covalent radii's sum and at least 4 Å, or by 0.8 Å less once it's over the whole slab and pulled by under 0.2 eV/Å. One that does neither in 1.6 ps or 700 steps, or that nears the slab's next image, counts as not leaving. One that is clear counts as leaving if it has energy to spare. That is its kinetic energy along the normal, less the binding that remains and the numerical drift of the total energy, of which a hot molecule, or one with atoms that weren't kicked, is charged only its rise's share. The binding comes from the slab and the fragment calculated apart, each neutral and as it stands. Kicks are tried until one that takes it off and one that doesn't lie within 6%. That assumes that a stronger kick never does less, which can fail where the atom runs into others or can take them with it. Where that seemed likely, a weaker kick was tried too.", "limits": "This is one site and one direction, and counts only the first flight. What leaves is taken to be neutral, and the electrons stay in their lowest state that was found. Their total spin is free to change, which a real flight may be too quick for, and would then cost more. There are no vibrations, which would spread the threshold, and no spin–orbit coupling, which would lower it for a heavy open-shell atom. It isn't the ion energy at which sputtering begins, since an ion passes on only part of its energy, and that has to be turned outwards.", "check_against_measurements": "Three thresholds in r²SCAN were checked against electron-beam damage. A threshold's largest part is the energy to free an atom, which was checked by 24 elements' cohesive energies, without zero-point or spin–orbit terms. In r²SCAN those are a mean of 0.36 eV (6%) off, and the differences between elements 0.51 eV (25%), of which 94% have the right sign. The three thresholds meet the marks that were set beforehand, and those differences miss theirs, of 20%. Neither check has a surface of this sort, so it's unchecked.", "slab": "Cl₆H₃₄O₈₄Si₃₅, over 144 Å². The slab was cut from the bulk crystal, with five planes of Si. Its lowest layers are held at the bulk's places, and their cut bonds are capped with OH. Its top was annealed with the learned potential PET-MAD-S 1.6, and r²SCAN+rVV10 then chose among several forms. The modified layer is the lowest, in r²SCAN+rVV10 in our DFT code, of those that learned potentials proposed after 7,987 trial structures. A plasma leaves a layer that is less ordered, and often thicker. Its lattice is r²SCAN+rVV10's, from our DFT code. Its free atoms were relaxed in r²SCAN in VASP, to a largest force of 0.03 eV/Å.", "threshold_in_r²SCAN": {"eV": 0.363, "between_eV": [0.3611, 0.381], "found": "where the spare energy vanishes, by interpolation", "the_H_leaves_just_above_it_as": "HCl", "ratio_to_the_frozen_removal_energy": 1.09}, "the_kicked_atoms": {"about": "In r²SCAN, before the kick. Bonds are judged by distance, up to 1.25 times the covalent radii's sum, but none is counted between a compound's cations, and only one for an H on a non-metal. Bader's charges scatter by about 0.1 e between like atoms.", "kicked_mass_Da": 36.5, "depth_of_the_H_under_the_highest_atom_Å": 0.93, "bonds_to_the_rest_Å": "none", "bonds_within_the_group_Å": {"H–Cl": [1.31]}, "nearest_contact": "H–Cl, at 2.08 Å. With no bond by that rule, it may still be held by its charge or by hydrogen bonds.", "Bader_charges_e": {"the_kicked_H": 0.4, "the_whole_group": -0.05}, "the_slab's_gap_on_these_k_points_eV": 5.86}, "frozen_removal_energy": {"about": "The energy to take the kicked atoms far away with every atom frozen, theirs and the slab's, as single points on the r²SCAN structure. The slab and the free atoms are each neutral, and each the lowest that a few starting spins led to. The other methods start from r²SCAN's electronic states, and only rVV10 has long-range dispersion. Nothing relaxes, so it's more than a desorption energy.", "eV": {"r²SCAN": 0.33, "r²SCAN+rVV10": 0.47, "PBEsol": 0.32, "RPBE": 0.03, "HSE06": 0.21}, "the_methods": "agree that it costs energy", "spread_eV": 0.44, "spread_%_of_r²SCAN's": 132.1, "moments_in_r²SCAN_μB": {"free HCl": 0, "the slab that is left": 0.0}}, "trials_in_r²SCAN": [{"kick_eV": 0.3611, "outcome": "HCl comes clear, but would fall back", "after_fs": 457, "steps_calculated": 305, "highest_rise_of_the_group's_centre_Å": 4.28, "kinetic_energy_along_the_normal_eV": 0.05, "binding_that_remains_eV": 0.07, "spare_eV": 0.0, "drift_of_the_total_energy_%_of_the_kick": -5.0}, {"kick_eV": 0.381, "outcome": "HCl leaves", "after_fs": 429, "steps_calculated": 286, "highest_rise_of_the_group's_centre_Å": 4.28, "kinetic_energy_along_the_normal_eV": 0.06, "binding_that_remains_eV": 0.06, "spare_eV": 0.02, "drift_of_the_total_energy_%_of_the_kick": -5.1}, {"kick_eV": 0.4597, "outcome": "HCl leaves", "after_fs": 345, "steps_calculated": 230, "highest_rise_of_the_group's_centre_Å": 4.18, "binding_that_remains_eV": 0.07, "spare_eV": 0.1, "drift_of_the_total_energy_%_of_the_kick": -5.4}, {"kick_eV": 0.7662, "outcome": "HCl leaves", "after_fs": 195, "steps_calculated": 130, "highest_rise_of_the_group's_centre_Å": 3.55, "kinetic_energy_along_the_normal_eV": 0.5, "binding_that_remains_eV": 0.07, "spare_eV": 0.45, "drift_of_the_total_energy_%_of_the_kick": -1.5}], "the_slowest_flight_that_left": {"about": "In r²SCAN, after the kick of 0.381 eV. The rise, the kinetic energy and the pull are along the normal, for the centre of mass of the kicked atoms with any ligands that hung on them, less any that have broken away. Their moment is that within the PAW spheres, which hold only part of it.", "columns": ["fs", "rise_Å", "kinetic_energy_eV", "the_cell's_potential_energy_eV", "pull_back_eV_per_Å", "moment_μB"], "rows": [[35.8, 0.5, 0.35, 0.02, 0.07, 0.0], [74.8, 1.02, 0.32, 0.06, 0.07, 0.0], [113.8, 1.51, 0.27, 0.08, 0.08, 0.0], [157.3, 2.01, 0.24, 0.11, 0.08, 0.0], [203.8, 2.51, 0.19, 0.12, 0.09, 0.0], [254.8, 3.0, 0.16, 0.14, 0.06, 0.0], [314.8, 3.51, 0.12, 0.18, 0.08, 0.0], [383.8, 4.0, 0.08, 0.23, 0.07, 0.0]], "hardest_pull_eV_per_Å": 0.1, "at_a_rise_of_Å": 1.34, "as_HCl_comes_clear": {"angle_from_the_normal_deg": 31, "kinetic_energy_of_its_sideways_motion_eV": 0.02, "kinetic_energy_of_its_rotation_and_vibration_eV": 0.0, "kinetic_energy_of_the_slab_eV": 0.03, "largest_move_of_an_atom_of_the_slab_Å": 1.27}}, "tests_of_the_method": {"The frozen removal energy in r²SCAN on a shifted 2×2 mesh": {"eV": 0.33, "difference_eV": 0.0, "difference_%": 0.0}}, "structure": {"about": "In Å, with atoms counted from 0.", "cell": [[12.878, 0.0, 0.0], [-6.439, 11.153, 0.0], [0.0, 0.0, 26.7]], "symbols": ["Si", "Si", "Si", "Si", "Si", "Si", "Si", "O", "O", "O", "O", "O", "O", "O", "O", "O", "O", "O", "O", "O", "O", "Si", "Si", "Si", "Si", "Si", "Si", "Si", "O", "O", "O", "O", "O", "O", "O", "O", "O", "O", "O", "O", "O", "O", "H", "H", "H", "H", "H", "H", "H", "H", "H", "H", "H", "H", "H", "H", "O", "O", "O", "O", "O", "O", "O", "O", "O", "O", "O", "O", "O", "O", "Si", "Si", "Si", "Si", "Si", "Si", "Si", "O", "O", "O", "O", "O", "O", "O", "O", "O", "O", "O", "O", "O", "O", "Si", "Si", "Si", "Si", "Si", "Si", "Si", "O", "O", "O", "O", "O", "O", "O", "O", "O", "O", "O", "O", "O", "O", "Si", "Si", "Si", "Si", "Si", "Si", "Si", "O", "O", "O", "O", "O", "O", "O", "H", "O", "O", "O", "O", "O", "O", "O", "Cl", "Cl", "H", "H", "H", "H", "H", "Cl", "H", "H", "H", "H", "H", "Cl", "H", "H", "H", "H", "H", "Cl", "H", "H", "H", "Cl", "H"], "positions": [[-0.493, 2.562, 3.098], [-1.413, 7.342, 3.098], [4.106, 0.968, 3.098], [3.186, 5.748, 3.098], [2.267, 10.528, 3.098], [7.786, 4.155, 3.098], [6.866, 8.935, 3.098], [0.478, 3.7, 3.697], [-0.442, 8.48, 3.697], [5.077, 2.107, 3.697], [4.157, 6.887, 3.697], [9.677, 0.514, 3.697], [8.757, 5.293, 3.697], [-5.042, 10.073, 3.697], [-2.709, 11.097, 4.291], [2.81, 4.724, 4.291], [1.891, 9.504, 4.291], [7.41, 3.131, 4.291], [6.49, 7.911, 4.291], [-0.869, 1.538, 4.291], [-1.789, 6.317, 4.291], [-3.974, 10.299, 4.89], [1.545, 3.926, 4.89], [0.625, 8.706, 4.89], [6.144, 2.333, 4.89], [5.224, 7.113, 4.89], [10.744, 0.739, 4.89], [-3.054, 5.519, 4.89], [0.299, 1.628, 2.0], [-0.621, 6.408, 2.0], [4.898, 0.035, 2.0], [3.978, 4.815, 2.0], [3.058, 9.595, 2.0], [8.578, 3.222, 2.0], [7.658, 8.001, 2.0], [-1.658, 3.46, 2.441], [-2.578, 8.24, 2.441], [2.942, 1.867, 2.441], [2.022, 6.647, 2.441], [7.541, 0.274, 2.441], [6.621, 5.054, 2.441], [5.701, 9.833, 2.441], [0.004, 0.703, 2.009], [-0.916, 5.483, 2.009], [-1.836, 10.263, 2.009], [3.683, 3.89, 2.009], [2.764, 8.669, 2.009], [8.283, 2.296, 2.009], [7.363, 7.076, 2.009], [10.314, 3.192, 2.192], [-3.484, 7.972, 2.192], [2.035, 1.599, 2.192], [1.115, 6.379, 2.192], [6.634, 0.006, 2.192], [5.714, 4.786, 2.192], [4.794, 9.565, 2.192], [1.998, 2.525, 5.546], [1.116, 7.293, 5.484], [6.641, 0.922, 5.492], [5.664, 5.691, 5.5], [4.792, 10.49, 5.522], [10.311, 4.126, 5.536], [-3.495, 8.893, 5.509], [-4.664, 11.143, 6.089], [0.851, 4.779, 6.084], [-0.056, 9.531, 6.087], [5.449, 3.167, 6.092], [4.542, 7.952, 6.086], [10.08, 1.597, 6.095], [9.127, 6.37, 6.081], [1.737, 1.465, 6.739], [0.822, 6.27, 6.697], [-0.101, 11.024, 6.68], [5.398, 4.656, 6.712], [4.478, 9.435, 6.708], [10.054, 3.076, 6.739], [-3.791, 7.853, 6.71], [0.308, 1.661, 7.469], [-0.616, 6.544, 7.373], [4.855, 0.069, 7.272], [3.971, 4.87, 7.44], [3.002, 9.652, 7.315], [8.611, 3.295, 7.433], [7.635, 8.106, 7.369], [2.883, 1.651, 7.871], [1.948, 6.47, 7.836], [7.427, 0.07, 7.854], [6.558, 4.886, 7.811], [5.562, 9.604, 7.9], [-1.681, 3.281, 7.875], [-2.689, 8.054, 7.875], [-0.442, 2.543, 8.602], [-1.365, 7.396, 8.526], [4.183, 0.908, 8.467], [3.222, 5.797, 8.543], [2.284, 10.501, 8.489], [7.832, 4.209, 8.516], [6.871, 8.915, 8.538], [0.635, 3.574, 9.231], [-0.43, 8.555, 9.13], [5.262, 1.936, 9.058], [4.241, 6.905, 9.101], [9.765, 0.441, 9.044], [8.83, 5.341, 9.081], [-5.044, 10.058, 9.158], [3.75, -0.076, 9.68], [2.758, 4.945, 9.837], [1.872, 9.572, 9.734], [7.341, 3.354, 9.789], [6.493, 7.947, 9.774], [-0.976, 1.67, 9.851], [-1.794, 6.433, 9.749], [-3.997, 10.409, 10.318], [1.674, 3.915, 10.412], [0.6, 8.798, 10.367], [6.154, 2.405, 10.329], [5.179, 7.214, 10.383], [10.594, 0.869, 10.359], [-3.027, 5.581, 10.311], [1.813, 0.41, 11.325], [-4.862, 8.599, 14.674], [-0.038, 9.817, 11.474], [5.106, 3.234, 11.274], [4.435, 8.157, 11.467], [9.668, 1.844, 11.278], [9.055, 6.618, 11.373], [-5.408, 9.36, 14.26], [2.603, 2.614, 10.859], [1.0, 7.366, 10.969], [6.951, 1.23, 11.09], [5.578, 5.835, 11.144], [4.636, 10.712, 11.188], [-2.568, 4.342, 11.164], [-3.656, 9.097, 11.205], [2.628, 7.397, 13.691], [-5.497, 5.986, 13.548], [-5.172, 7.692, 14.31], [-0.583, 9.461, 12.205], [-3.891, 8.714, 14.409], [5.204, 10.826, 11.995], [4.391, 9.136, 11.307], [13.017, -0.293, 13.5], [1.228, 0.18, 12.164], [8.48, 6.318, 12.214], [2.178, 1.476, 11.205], [3.572, 2.823, 11.094], [-3.848, 7.629, 11.223], [-2.094, 8.847, 13.648], [-2.082, 10.926, 13.74], [1.395, 7.282, 11.856], [5.198, 4.222, 11.256], [-3.072, 9.157, 12.034], [6.087, 5.932, 11.994], [-2.05, 12.221, 13.528], [3.511, 7.725, 12.756], [6.604, 0.345, 11.356], [8.714, 1.611, 11.349], [0.708, 4.484, 12.071], [-2.91, 3.416, 11.235]], "held_atoms": [0, 1, 2, 3, 4, 5, 6, 7, 8, 9, 10, 11, 12, 13, 14, 15, 16, 17, 18, 19, 20, 21, 22, 23, 24, 25, 26, 27, 28, 29, 30, 31, 32, 33, 34, 35, 36, 37, 38, 39, 40, 41, 42, 43, 44, 45, 46, 47, 48, 49, 50, 51, 52, 53, 54, 55], "kicked_atoms": [148, 153], "direction_of_the_kick": [0, 0, 1], "moves_of_over_0.2_Å_by_the_end_of_the_trial_at_0.381_eV": {"O 120": [0.08, 0.39, 0.05], "H 126": [-0.02, 0.32, 0.07], "Cl 135": [0.08, 0.36, 0.02], "H 136": [0.17, 0.38, 0.03], "H 137": [-0.12, 0.24, -0.02], "H 138": [0.04, 0.57, 0.01], "Cl 141": [-0.09, 0.24, 0.01], "H 143": [0.09, 0.19, 0.01], "H 146": [0.16, 0.14, 0.03], "Cl 147": [-0.19, 1.26, 0.01], "H 148": [-0.04, 0.44, 2.86], "H 151": [-0.05, 0.32, 0.1], "Cl 153": [-0.14, -0.56, 4.32]}}, "run_times": ["r²SCAN relaxation in VASP (159 atoms): 1,689 s on 32 vCPUs (AMD EPYC).", "single point in VASP (r²SCAN), 8 runs (157 to 159 atoms): 84 to 285 s each on 32 vCPUs (AMD EPYC, Intel Xeon).", "single points of a free atom or molecule in VASP, in several spin states (r²SCAN), 5 runs (2 atoms): 39 to 62 s each on 16 vCPUs (AMD EPYC, Intel Xeon).", "a leg of a r²SCAN trajectory in VASP, 8 runs (159 atoms): 856 to 4,577 s each on 32 vCPUs (AMD EPYC, Intel Xeon).", "single points in VASP (r²SCAN, r²SCAN+rVV10, PBEsol, RPBE), 2 runs (157 to 159 atoms): 144 to 187 s each on 32 vCPUs (AMD EPYC).", "single points of a free atom or molecule in VASP, in several spin states (r²SCAN, r²SCAN+rVV10, PBEsol, RPBE) (2 atoms): 109 s on 16 vCPUs (AMD EPYC).", "r²SCAN single point in VASP, with Bader's charges by critic2 (159 atoms): 239 s on 32 vCPUs (AMD EPYC).", "single points in VASP (r²SCAN, HSE06), 2 runs (157 to 159 atoms): 678 to 748 s each on 32 vCPUs (Intel Xeon).", "single points of a free atom or molecule in VASP, in several spin states (r²SCAN, HSE06) (2 atoms): 63 s on 16 vCPUs (AMD EPYC)."]}